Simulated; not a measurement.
{"formula": "Sc2CoSi3", "space_group": "Cm", "property": "electric field gradients and quadrupole couplings", "method": {"name": "r²SCAN", "program": "dft", "known_error": "In our tests on 74 crystals, 83 quadrupole couplings of various elements lay typically 10% from the measured ones, and within 25% four times in five, though small ones can be far off."}, "notes": ["The gradients are for atoms at rest. Vzz is the tensor's principal value of largest size. A coupling is the size of eQVzz/h, for the isotope's tabulated quadrupole moment Q (Stone, IAEA, INDC(NDS)-0833, 2021). A site's number counts its element's sites in the structure's order.", "The remaining notes are on the crystal's structure and ground state.", "r²SCAN puts the magnetic metals Cr, Fe and Co too low in energy beside many of their compounds, so one that has been made can seem unstable, most of all where that element is among its competing phases."], "caution": "Some of these results are doubtful; see the notes after them.", "values": {"sites": {"Sc1": {"Vzz_1e21_V_per_m2": -1.68, "asymmetry": 0.25, "Vzz_axis": "towards a neighbouring Si", "isotope": "45Sc", "quadrupole_coupling_size_MHz": 8.95, "highest_NQR_line_MHz": 1.9}, "Sc2": {"Vzz_1e21_V_per_m2": -3.03, "asymmetry": 0.77, "Vzz_axis": "towards a neighbouring Co", "isotope": "45Sc", "quadrupole_coupling_size_MHz": 16.1, "highest_NQR_line_MHz": 3.24}, "Co": {"Vzz_1e21_V_per_m2": -2.34, "asymmetry": 0.64, "isotope": "59Co", "quadrupole_coupling_size_MHz": 23.7, "highest_NQR_line_MHz": 4.86}, "Si1": {"Vzz_1e21_V_per_m2": -3.09, "asymmetry": 0.1}, "Si2": {"Vzz_1e21_V_per_m2": -1.47, "asymmetry": 0.49}, "Si3": {"Vzz_1e21_V_per_m2": -5.93, "asymmetry": 0.83}}}, "structure": {"cell": {"a": 9.517, "b": 3.962, "c": 6.41, "beta": 130.75}, "sites": [["Sc", "2a", 0, 0, 0], ["Sc", "2a", 0.1134, 0, 0.6017], ["Co", "2a", 0.383, 0, 0.557], ["Si", "2a", 0.3818, 0, 0.1967], ["Si", "2a", 0.6785, 0, 0.9464], ["Si", "2a", 0.7367, 0, 0.4133]], "relaxed_in": "r²SCAN", "starting_structure": "a calculated one from the Alexandria database"}, "ground_state": {"method": "r²SCAN", "program": "dft", "energy_above_hull_meV_per_atom": 121, "magnetic_order": "none"}, "notes_on_the_results": {"notes": ["At Co, Si1, Si2 and Si3, a coarser mesh of k-points may change the gradient by up to a quarter, or by 0.04 × 10²¹ V/m² where it is small.", "Where the asymmetry is near 1, Vzz's sign and axis say little."]}, "run_times": {"this_property": ["r²SCAN single point with electric field gradients, 2 runs (6 atoms): 21 s (2,160 k-points) and 35 s (4,719 k-points) on 16 vCPUs."]}}